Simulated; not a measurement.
{"formula": "TmCd", "space_group": "Pm-3m", "property": "the elastic constants, and the bulk, shear and Young's moduli, in a hybrid", "method": {"name": "small strains in a hybrid, starting from the crystal as relaxed in B3LYP", "program": "dft", "run_in": "B3LYP", "as_run": ["The DFT code strained the relaxed crystal in B3LYP. Its stresses are corrected for a coarse k-mesh by runs of r²SCAN. r²SCAN has next to no gap there, so that correction is rough. With unscreened exchange a metal's shear constants may be further off."], "in_general": "The crystal is strained slightly along each independent direction, in the hybrid that relaxed it and its own magnetic order. Each cell's atoms are relaxed on a coarse k-mesh, and r²SCAN's change of stress on a fine one corrects for that, except in a magnetic or correlated insulator, or where a strain nearly closes r²SCAN's gap. The moduli are Hill's means at 0 K. The DFT code relaxes the crystal and each strained cell's atoms, and gives the stresses. Our own scripts combine them and fit the constants.", "caveats": ["Those differ slightly, which adds to the error of any difference between the runs, and can by itself fail a check.", "Our PAW files hold the 4f electrons of Tm in the core, as those of a trivalent ion, so its 4f moments and levels are left out unless a method treats that shell by name."]}, "caution": "Some of these results are doubtful; see the notes after them.", "values": {"bulk_modulus_in_GPa": 60, "shear_modulus_in_GPa": 30, "Young's_modulus_in_GPa": 77}, "structure": {"cell": {"a": 3.723}, "sites": [["Tm", "1a", 0, 0, 0], ["Cd", "1b", 0.5, 0.5, 0.5]], "relaxed_in": "B3LYP", "starting_structure": "a measured one from the Crystallography Open Database"}, "notes_on_the_results": {"notes": ["The DFT code strained the relaxed crystal in B3LYP. Its stresses are corrected for a coarse k-mesh by runs of r²SCAN. r²SCAN has next to no gap there, so that correction is rough. With unscreened exchange a metal's shear constants may be further off.", "Elastic constants in GPa (atoms relaxed under strains of about 2%): C₁₁ = 81.0, C₁₂ = 49.0, C₄₄ = 45.8.", "A polycrystal, by Hill's mean: bulk modulus 59.7 GPa, shear modulus 30.1 GPa, Young's modulus 77.3 GPa, Poisson's ratio 0.28.", "With 1,372 k-points on the coarse mesh in place of 864, the bulk and shear moduli are 59.6 and 30.2 GPa, and single strains' stiffnesses move by up to 3%.", "Held at the hybrid's lattice and not its own, and with its atoms relaxed, r²SCAN gives a bulk modulus of 54.6 GPa and a shear modulus of 29.6 GPa."], "on_the_method": {"caveats": ["With 1,372 k-points on the coarse mesh in place of 864, the bulk and shear moduli are 59.6 and 30.2 GPa, and single strains' stiffnesses move by up to 3%."]}}, "run_times": {"this_calculation": ["r²SCAN relaxation in a fixed cell for the elastic constants (2 atoms, 22×22×22 k-mesh, 1 step): 18 s on 4 vCPUs (Intel Xeon).", "r²SCAN relaxation in a fixed cell for the elastic constants, 2 runs (2 atoms, 22×22×22 k-mesh, 1 step): 10 s each on 16 vCPUs (AMD EPYC).", "B3LYP relaxation in a fixed cell for the elastic constants, 2 runs (2 atoms, 864 k-points, 1 step): 50 to 51 s each on 16 vCPUs (AMD EPYC).", "r²SCAN single point for the elastic constants, 4 runs (2 atoms): from 9 s (864 k-points) to 11 s (1,372 k-points) on 4 vCPUs (Intel Xeon), summing to 39 s.", "r²SCAN single point for the elastic constants, 2 runs (2 atoms, 22×22×22 k-mesh): 44 to 47 s each on 4 vCPUs (Intel Xeon).", "B3LYP single point for the elastic constants, 2 runs (2 atoms, 1,372 k-points): 82 s to 3.8 min each on 16 vCPUs.", "Together these used 2.1 vCPU-hours."]}}